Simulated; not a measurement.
{"formula": "Rh2PdIn3", "space_group": "P4/mmm", "property": "Bader charges", "method": {"name": "r²SCAN, with Bader's analysis of the density", "program": "our DFT code", "known_error": "In our tests on over 100 crystals, our DFT code's and VASP's mean charges of an element differed by 0.01 e in the median, and by about 0.3 e at most, in perchlorates, where our DFT code's match a calculation with all the electrons."}, "notes": ["A Bader charge is not an oxidation state: in a salt it's usually smaller, and in an alloy it also counts how the atoms share the space.", "Our own script averages the atoms' charges, and gives any maximum of the density on a bond between two like atoms of a non-metal or metalloid to those atoms.", "Electrons between the atoms, as in an electride, count as an atom's unless the density has a maximum there."], "values": {"mean_charges_e": {"Rh": -0.7, "Pd": -0.6, "In": 0.66}, "mean_basin_volumes_Å3": {"Rh": 18.1, "Pd": 18.3, "In": 15.4}}, "structure": {"cell": {"a": 3.141, "c": 10.208}, "sites": [["Rh", "2g", 0, 0, 0.3363], ["Pd", "1a", 0, 0, 0], ["In", "1d", 0.5, 0.5, 0.5], ["In", "2h", 0.5, 0.5, 0.1724]], "relaxed_in": "r²SCAN", "starting_structure": "a calculated one from the Alexandria database"}, "ground_state": {"method": "r²SCAN", "program": "our DFT code", "energy_above_hull_meV_per_atom": 9, "magnetic_order": "none"}, "run_times": {"this_property": ["Our DFT code, r²SCAN single point with Bader charges (6 atoms, 864 k-points): 18 s on 4 vCPUs (AMD EPYC)."]}}